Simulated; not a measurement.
{"material": "Al₃Sc(111) on BaF₂(111) (fluorite structure)", "family": "metal films on oxides and halides", "design": {"metal": "Al3Sc(111)", "substrate": "BaF2(111)"}, "interface": "Al₃Sc(111) on BaF₂(111) (fluorite structure)", "metal_structure": "L1₂", "model": "A clean film on a clean face, at 0 K. It is strained to a common cell with at least six of its atoms to a layer, and never to a smaller one or a multiple of that, even where the two lattices match, so it usually meets the face at many different sites. The work of adhesion is the work to part them, or twice the metal's surface energy if that is less. The contact angle follows from it by the Young–Dupré equation.", "method": "r²SCAN+rVV10 with PAW at 450 eV, in the DFT code. The learned potential PET-MAD searched for the face's reconstruction and the film's placing, and DFT relaxed the lowest that it found, with the ceramic's lower half held and the film's outer layers rigid. There is no dipole correction. Each material's crystal and surface energy, and an insulator's band edges, were calculated once beforehand, and aren't among this design's timed runs.", "check_against_measurements": {"summary": "The work of adhesion was compared with published wetting, mostly read at second hand (Harding 1970, Ogino 1973, Li 1992, Gladkikh 2015, and others). Nearly all is of liquid drops, whose works were divided by 0.78, the median ratio of the liquids' measured tensions to the calculated surface energies. On 46 pairs, changes were 0.73 J/m² off, against 0.84 for predicting none, but changes of substrate alone were no better than predicting none, and Fe, Co and Ni on silica came out about 1 J/m² too low. So the least change is supported only for a change of metal. A single contact angle, fitted to all pairs, does better, at 0.60. Pairs that reacted in the laboratory were left out, though some are allowed here, such as Ti on MgO. The angle was not scored, and the height and the barrier are unchecked. Three pairs that were found later, on Y₂O₃ and BaTiO₃, were missed by 0.4 to 0.6 J/m², and leave those figures nearly as they are. Only 16 of the listed crystals were compared, so the rest are unchecked, as are films of Sb, Bi and compounds.", "properties": {"work of adhesion": {"bar": "missed, with an error in a change of 0.73 J/m² where at most 0.45 was allowed, and 73% of signs right where 80% were needed", "least_change_taken_as_resolved": "0.8 J/m²"}}, "failed": {"a work of adhesion's change between two substrates": "an error in a change of 0.68 J/m², against a bar of 0.45 and 0.60 for predicting no change"}}, "warnings": ["The film is perfectly ordered, and none of its elements is let gather at a face. Its contact angle is only formal."], "work_of_adhesion_J_per_m2": 0.57, "work_to_part_J_per_m2": 0.57, "work_to_part_before_sides_relax_J_per_m2": 1.09, "work_to_part_by_PET_MAD_J_per_m2": 0.46, "given_back_as_sides_relax_J_per_m2": {"film": 0.15, "ceramic": 0.37}, "contact_angle_degrees": 128, "metal_surface_energy_J_per_m2": 1.5, "ceramic_surface_energy_mean_of_both_faces_J_per_m2": 0.43, "first_layer_above_highest_ceramic_atom_angstrom": 2.11, "first_layer_to_nearest_ceramic_atom": {"Al–F": {"least_angstrom": 1.9, "mean_angstrom": 3.28, "film_atoms": 12, "film_atoms_near_the_least": 2, "near_means_within_angstrom": 0.35}, "Al–Ba": {"least_angstrom": 3.64, "mean_angstrom": 3.82, "film_atoms": 12, "film_atoms_near_the_least": 9, "near_means_within_angstrom": 0.35}, "Sc–F": {"least_angstrom": 2.05, "mean_angstrom": 2.47, "film_atoms": 4, "film_atoms_near_the_least": 3, "near_means_within_angstrom": 0.35}, "Sc–Ba": {"least_angstrom": 3.73, "mean_angstrom": 3.89, "film_atoms": 4, "film_atoms_near_the_least": 4, "near_means_within_angstrom": 0.35}}, "in_the_top_angstrom_of_a_cell_of_the_bare_face": "1 F and 1 Ba", "area_angstrom2": 115.1, "film_principal_strains": [-0.001, -0.001], "angle_as_laid_between_film_shortest_in_plane_bond_and_face_shortest_repeat_degrees": 19.1, "k_mesh": [3, 3, 1], "electron_barrier_with_HSE06_edges_eV": 2.55, "ceramic_HSE06_gap_on_its_mesh_eV": 8.87, "barrier_range_over_the_middle_atoms_eV": 0.24, "barrier_definition": "The bulk's HSE06 conduction edge, lined up on the electrostatic potential at the slab's middle atoms, less the slab's r²SCAN+rVV10 Fermi level. The range is the span of those atoms' line-ups. That span is between single sites of a thin, relaxed slab, and isn't the mean's error. In 173 test designs the innermost atoms alone moved the mean by at most about 0.25 eV.", "bulk_HSE06_and_r2SCAN_edges_seconds_on_16_CPUs": 5, "crystals": ["Al₃Sc is indexed in Pm-3m, with a = 4.079 Å, as DFT relaxed it. It started from the Materials Project's entry mp-2121, which PET-MAD relaxed first."], "structure_relaxed_by_PET_MAD": {"cell_angstrom": [[-2.178, 11.319, 0.0], [-8.714, -7.546, 0.0], [0.0, 0.0, 29.726]], "elements": ["F", "F", "F", "F", "F", "F", "F", "Ba", "Ba", "Ba", "Ba", "Ba", "Ba", "Ba", "F", "F", "F", "F", "F", "F", "F", "F", "F", "F", "F", "F", "F", "F", "Ba", "Ba", "Ba", "Ba", "Ba", "Ba", "Ba", "F", "F", "F", "F", "F", "F", "F", "F", "F", "F", "F", "F", "F", "F", "Ba", "Ba", "Ba", "Ba", "Ba", "Ba", "Ba", "F", "F", "F", "F", "F", "F", "F", "Al", "Al", "Al", "Al", "Al", "Al", "Al", "Al", "Al", "Al", "Al", "Al", "Sc", "Sc", "Sc", "Sc", "Al", "Al", "Al", "Al", "Al", "Al", "Al", "Al", "Al", "Al", "Al", "Al", "Sc", "Sc", "Sc", "Sc", "Al", "Al", "Al", "Al", "Al", "Al", "Al", "Al", "Al", "Al", "Al", "Al", "Sc", "Sc", "Sc", "Sc", "Al", "Al", "Al", "Al", "Al", "Al", "Al", "Al", "Al", "Al", "Al", "Al", "Sc", "Sc", "Sc", "Sc"], "positions_angstrom": [[-4.351, 2.515, 5.5], [-2.173, 6.288, 5.5], [-8.708, 2.515, 5.5], [-2.173, -1.258, 5.5], [-8.708, -5.031, 5.5], [-6.53, -1.258, 5.5], [-6.53, 6.288, 5.5], [-6.533, 1.257, 6.322], [-4.355, 5.03, 6.322], [-2.176, 8.804, 6.322], [-4.355, -2.516, 6.322], [-2.176, 1.257, 6.322], [-8.712, -2.516, 6.322], [-8.712, 5.03, 6.322], [-8.708, 0.0, 7.232], [-6.529, 3.774, 7.232], [-4.351, 7.547, 7.232], [-6.529, -3.773, 7.232], [-4.351, 0.0, 7.232], [-2.172, 3.774, 7.232], [-10.886, 3.774, 7.232], [-6.534, 1.259, 8.972], [-4.355, 5.032, 8.972], [-2.177, 8.805, 8.972], [-4.355, -2.514, 8.972], [-2.177, 1.259, 8.972], [-8.712, -2.514, 8.972], [-8.712, 5.032, 8.972], [-8.714, 0.0, 9.886], [-6.535, 3.773, 9.886], [-4.357, 7.546, 9.886], [-6.535, -3.773, 9.886], [-4.357, 0.0, 9.886], [-2.178, 3.773, 9.886], [0.0, 0.0, 9.886], [-4.41, 2.524, 10.859], [-2.18, 6.284, 10.876], [-8.695, 2.588, 10.916], [-2.169, -1.256, 10.933], [-8.725, -5.068, 10.867], [-6.528, -1.25, 10.823], [-6.492, 6.271, 10.88], [-8.779, 0.15, 12.565], [-6.523, 3.8, 12.803], [-4.256, 7.519, 12.723], [-6.555, -3.899, 12.562], [-4.339, 0.108, 12.654], [-2.253, 3.673, 12.543], [-10.888, 3.756, 12.771], [-4.362, 2.524, 13.455], [-2.089, 6.297, 13.512], [-8.7, 2.565, 13.539], [-2.209, -1.259, 13.529], [-8.778, -5.002, 13.512], [-6.563, -1.332, 13.424], [-6.548, 6.388, 13.49], [-7.355, 0.69, 14.886], [-3.337, 4.404, 14.916], [-1.906, 8.866, 14.862], [-4.359, -2.476, 13.835], [-2.435, 1.275, 14.776], [-8.716, -2.536, 13.924], [-8.715, 5.552, 14.783], [-18.944, 6.931, 17.179], [-14.654, 10.771, 17.143], [-17.863, 1.279, 17.098], [-13.468, 5.026, 16.686], [-16.829, 8.838, 17.131], [-12.53, 12.565, 16.752], [-15.662, 3.141, 17.067], [-11.364, 6.943, 17.147], [-16.215, 6.054, 17.132], [-11.888, 9.842, 17.15], [-15.169, 0.326, 17.093], [-10.892, 4.089, 17.129], [-17.365, -1.594, 16.859], [-13.009, 2.219, 17.314], [-18.395, 4.151, 16.926], [-14.08, 7.944, 16.95], [-10.26, 5.688, 19.43], [-14.685, 1.911, 19.496], [-11.345, 11.346, 19.445], [-15.714, 7.57, 19.435], [-16.816, 0.018, 19.42], [-12.425, 3.836, 19.505], [-17.887, 5.69, 19.437], [-13.532, 9.462, 19.454], [-16.266, -2.804, 19.434], [-11.88, 0.93, 19.507], [-17.344, 2.864, 19.436], [-12.979, 6.639, 19.438], [-10.81, 8.526, 19.548], [-15.14, 4.74, 19.52], [-9.747, 2.834, 19.523], [-14.082, -0.904, 19.576], [-15.714, -1.228, 21.87], [-11.357, 2.546, 21.87], [-16.803, 4.432, 21.87], [-12.446, 8.205, 21.87], [-17.892, -3.114, 21.87], [-13.535, 0.659, 21.87], [-18.982, 2.546, 21.87], [-14.625, 6.319, 21.87], [-18.437, -0.284, 21.87], [-14.08, 3.489, 21.87], [-19.526, 5.376, 21.87], [-15.169, 9.149, 21.87], [-17.348, 7.262, 21.87], [-12.991, 11.035, 21.87], [-16.259, 1.602, 21.87], [-11.902, 5.376, 21.87], [-18.982, 6.948, 24.226], [-14.625, 10.721, 24.226], [-17.892, 1.288, 24.226], [-13.535, 5.061, 24.226], [-16.803, 8.834, 24.226], [-12.446, 12.607, 24.226], [-15.714, 3.174, 24.226], [-11.357, 6.948, 24.226], [-16.259, 6.004, 24.226], [-11.902, 9.778, 24.226], [-15.169, 0.345, 24.226], [-10.812, 4.118, 24.226], [-17.348, -1.542, 24.226], [-12.991, 2.231, 24.226], [-18.437, 4.118, 24.226], [-14.08, 7.891, 24.226]]}, "structure_relaxed_by_DFT": {"cell_angstrom": [[-2.178, 11.319, 0.0], [-8.714, -7.546, 0.0], [0.0, 0.0, 29.726]], "elements": ["F", "F", "F", "F", "F", "F", "F", "Ba", "Ba", "Ba", "Ba", "Ba", "Ba", "Ba", "F", "F", "F", "F", "F", "F", "F", "F", "F", "F", "F", "F", "F", "F", "Ba", "Ba", "Ba", "Ba", "Ba", "Ba", "Ba", "F", "F", "F", "F", "F", "F", "F", "F", "F", "F", "F", "F", "F", "F", "Ba", "Ba", "Ba", "Ba", "Ba", "Ba", "Ba", "F", "F", "F", "F", "F", "F", "F", "Al", "Al", "Al", "Al", "Al", "Al", "Al", "Al", "Al", "Al", "Al", "Al", "Sc", "Sc", "Sc", "Sc", "Al", "Al", "Al", "Al", "Al", "Al", "Al", "Al", "Al", "Al", "Al", "Al", "Sc", "Sc", "Sc", "Sc", "Al", "Al", "Al", "Al", "Al", "Al", "Al", "Al", "Al", "Al", "Al", "Al", "Sc", "Sc", "Sc", "Sc", "Al", "Al", "Al", "Al", "Al", "Al", "Al", "Al", "Al", "Al", "Al", "Al", "Sc", "Sc", "Sc", "Sc"], "positions_angstrom": [[-4.351, 2.515, 5.5], [-2.173, 6.288, 5.5], [-8.708, 2.515, 5.5], [-2.173, -1.258, 5.5], [-8.708, -5.031, 5.5], [-6.53, -1.258, 5.5], [-6.53, 6.288, 5.5], [-6.533, 1.257, 6.322], [-4.355, 5.03, 6.322], [-2.176, 8.804, 6.322], [-4.355, -2.516, 6.322], [-2.176, 1.257, 6.322], [-8.712, -2.516, 6.322], [-8.712, 5.03, 6.322], [-8.708, 0.0, 7.232], [-6.529, 3.774, 7.232], [-4.351, 7.547, 7.232], [-6.529, -3.773, 7.232], [-4.351, 0.0, 7.232], [-2.172, 3.774, 7.232], [-10.886, 3.774, 7.232], [-6.534, 1.259, 8.972], [-4.355, 5.032, 8.972], [-2.177, 8.805, 8.972], [-4.355, -2.514, 8.972], [-2.177, 1.259, 8.972], [-8.712, -2.514, 8.972], [-8.712, 5.032, 8.972], [-8.714, 0.0, 9.886], [-6.535, 3.773, 9.886], [-4.357, 7.546, 9.886], [-6.535, -3.773, 9.886], [-4.357, 0.0, 9.886], [-2.178, 3.773, 9.886], [0.0, 0.0, 9.886], [-4.417, 2.516, 10.791], [-2.171, 6.283, 10.805], [-8.699, 2.589, 10.845], [-2.166, -1.256, 10.87], [-8.736, -5.07, 10.791], [-6.535, -1.25, 10.757], [-6.493, 6.267, 10.808], [-8.764, 0.208, 12.499], [-6.523, 3.814, 12.659], [-4.222, 7.483, 12.622], [-6.547, -3.995, 12.497], [-4.337, 0.133, 12.572], [-2.306, 3.625, 12.472], [-10.901, 3.742, 12.644], [-4.409, 2.516, 13.438], [-2.077, 6.31, 13.479], [-8.691, 2.627, 13.507], [-2.199, -1.283, 13.514], [-8.8, -5.026, 13.461], [-6.555, -1.333, 13.375], [-6.533, 6.366, 13.466], [-7.238, 0.776, 14.745], [-3.357, 4.43, 14.802], [-1.888, 8.844, 14.687], [-4.345, -2.495, 13.427], [-2.423, 1.263, 14.622], [-8.716, -2.554, 13.512], [-8.731, 5.454, 14.667], [-18.93, 6.924, 17.075], [-14.666, 10.79, 17.029], [-17.883, 1.264, 16.919], [-13.48, 5.018, 16.522], [-16.83, 8.845, 17.004], [-12.56, 12.567, 16.577], [-15.667, 3.105, 16.946], [-11.378, 6.947, 17.02], [-16.197, 6.068, 17.028], [-11.857, 9.843, 17.014], [-15.186, 0.328, 16.94], [-10.928, 4.068, 17.021], [-17.385, -1.619, 16.731], [-13.025, 2.215, 17.232], [-18.375, 4.159, 16.778], [-14.078, 7.963, 16.829], [-10.282, 5.68, 19.323], [-14.701, 1.897, 19.401], [-11.352, 11.337, 19.334], [-15.719, 7.564, 19.327], [-16.806, 0.029, 19.299], [-12.426, 3.837, 19.413], [-17.88, 5.693, 19.329], [-13.521, 9.479, 19.344], [-16.251, -2.82, 19.322], [-11.874, 0.918, 19.412], [-17.332, 2.834, 19.319], [-12.975, 6.623, 19.332], [-10.813, 8.517, 19.436], [-15.144, 4.725, 19.408], [-9.743, 2.832, 19.408], [-14.072, -0.912, 19.457], [-15.713, -1.236, 21.769], [-11.357, 2.537, 21.769], [-16.803, 4.424, 21.769], [-12.446, 8.197, 21.769], [-17.892, -3.122, 21.769], [-13.535, 0.651, 21.769], [-18.981, 2.537, 21.769], [-14.624, 6.31, 21.769], [-18.436, -0.292, 21.769], [-14.08, 3.481, 21.769], [-19.526, 5.367, 21.769], [-15.169, 9.14, 21.769], [-17.347, 7.254, 21.769], [-12.99, 11.027, 21.769], [-16.258, 1.594, 21.769], [-11.901, 5.367, 21.769], [-18.981, 6.939, 24.124], [-14.624, 10.712, 24.124], [-17.892, 1.28, 24.124], [-13.535, 5.053, 24.124], [-16.803, 8.826, 24.124], [-12.446, 12.599, 24.124], [-15.714, 3.166, 24.124], [-11.357, 6.939, 24.124], [-16.258, 5.996, 24.124], [-11.901, 9.769, 24.124], [-15.169, 0.336, 24.124], [-10.812, 4.11, 24.124], [-17.347, -1.55, 24.124], [-12.99, 2.223, 24.124], [-18.436, 4.11, 24.124], [-14.08, 7.883, 24.124]]}, "notes_on_the_results": {"warnings": ["The ceramic's top, from which the height is taken, is at its highest F, and 0.53 Å above the bare face's. Of the atoms in its outer 1 Å, 5 of 7 F have risen by 0.35 to 0.53 Å and 2 of 7 F have sunk by 0.76 to 0.84 Å. The rest have kept their heights within 0.1 Å."]}, "run_times": ["search of a film's placings with PET-MAD (127 atoms): 149 s on 16 vCPUs (Intel Xeon).", "r²SCAN+rVV10 relaxation of a slab, 5 runs (63 to 127 atoms): 37 to 899 s each on 16 vCPUs (AMD EPYC, Intel Xeon).", "r²SCAN+rVV10 levels of a slab (127 atoms): 94 s on 16 vCPUs (Intel Xeon)."]}